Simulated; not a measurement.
{"formula": "Ta2VO6", "space_group": "P-31m", "property": "band gap and magnetic moments under pressure", "method": {"name": "r²SCAN+U (U = 1 eV on V), from cells of slightly less and more volume with the shape and atoms relaxed, at 0 K", "program": "dft", "known_error": "In our tests of r²SCAN on nine mostly stiff crystals without moments, the gap's dE/d ln V was on average 1.0 eV from the measured one and its dE/dP 7 meV per GPa, though a soft crystal's error per GPa can be many times that, and those tests say nothing of a magnet's slopes."}, "notes": ["The slopes leave out spin–orbit coupling, which can change them.", "The remaining notes are on the crystal's structure and ground state.", "In our tests on oxides, the gap in r²SCAN with a U missed measured ones by 0.5 eV on average, and was about as often too wide as too narrow.", "r²SCAN+U can choose the wrong magnetic order, or give one to a crystal that really has none."], "caution": "The crystal's structure or ground state is in some doubt; see the notes after the results.", "values": {"gap_slope_with_pressure_meV_per_GPa": -39.6, "gap_slope_with_log_volume_eV": 4.96, "least_direct_gap_slope_with_log_volume_eV": 5.02, "log_moment_slope_with_log_volume": 0.24, "hydrostatic_bulk_modulus_GPa": 126}, "structure": {"cell": {"a": 5.214, "c": 4.507}, "sites": [["Ta", "2c", "1/3", "2/3", 0], ["V", "1b", 0, 0, 0.5], ["O", "6k", 0.3531, 0, 0.2332]], "relaxed_in": "r²SCAN+U (U = 1 eV on V)", "starting_structure": "a calculated one from the Alexandria database"}, "ground_state": {"method": "r²SCAN+U", "program": "dft", "energy_above_hull_meV_per_atom": 88, "band_gap_eV": 1.64, "band_gap_with_spin_orbit_eV": 1.63, "magnetic_order": "antiferromagnetic"}, "notes_on_the_results": {"notes": ["With 2% less and more volume (steps of 0.02 in ln V), and the shape and atoms relaxed, in the same magnetic order, the pressure changes by +2.64 and −2.38 GPa, which is a bulk modulus of 126 GPa. Each 1% of volume changes a by 0.16% and c by 0.69%.", "The r²SCAN+U gap changes by −95 meV when squeezed and by +103 meV when stretched, so dE/d ln V is 4.96 eV and dE/dP is −39.6 meV per GPa.", "The least direct gap changes by −96 meV when squeezed and by +104 meV when stretched, so its dE/d ln V is 5.02 eV and its dE/dP is −40.0 meV per GPa.", "The integral of the spin density's size, which is 0.33 μB per atom, changes by −0.51% when squeezed and by +0.46% when stretched, so d ln m/d ln V is 0.24.", "The remaining notes are on the crystal's structure and ground state.", "The crystal lies 88 meV per atom above another structure of this formula, a measured one (COD 1001151) in space group P4_2/mnm."]}, "run_times": {"this_property": ["r²SCAN+U relaxation in a fixed cell, 5 runs (18 atoms, 196 k-points, spin-polarised): from 16 s (2 steps) to 24 s (3 steps) on 16 vCPUs (AMD EPYC), summing to 94 s.", "r²SCAN+U single point with band energies, 3 runs (18 atoms, 196 k-points, bands at 28 k-points, spin-polarised): 12 to 14 s each on 16 vCPUs (AMD EPYC), summing to 39 s.", "Together these used 35 vCPU-minutes."]}}